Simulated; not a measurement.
{"formula": "BiI3", "space_group": "R-3", "property": "the gap and the moments in a hybrid functional", "method": {"name": "a hybrid functional, starting from the crystal as relaxed in r²SCAN+rVV10", "program": "dft", "settings": {"hybrid": "r2SCANh"}, "run_in": "r²SCANh", "as_run": ["The DFT code calculated the crystal as relaxed in r²SCAN+rVV10, with no atom moved, in r²SCANh, which has 10% exact exchange at every range, with the rest of exchange and correlation from r²SCAN."], "in_general": "Bands and any moments are made self-consistent in the hybrid from the ground state's magnetic order, with atoms held and without spin–orbit coupling. The less a crystal screens, the more exact exchange it needs. In our tests against 125 nonmagnetic solids' measured gaps, HSE06 was mostly nearer where PBE0 gave under 5 eV, which averaged 0.5 too wide. PBE0 was nearer above. Beyond 6.5 eV both fell short. The DFT code gives the levels and the moments, and our own scripts find the band edges among them.", "caveats": ["Spin–orbit coupling, which is left out, may narrow this gap. In our tests on 266 insulators with bismuth, pooled over methods from PBE and r²SCAN to hybrids and G₀W₀, it took 0.45 eV off the gap in the median, and up to 1.7."]}, "notes": ["The DFT code calculated the crystal as relaxed in r²SCAN+rVV10, with no atom moved, in r²SCANh, which has 10% exact exchange at every range, with the rest of exchange and correlation from r²SCAN."], "structure": {"cell": {"a": 7.55, "c": 20.871}, "sites": [["Bi", "6c", 0, 0, 0.1666], ["I", "18f", 0.0033, 0.3353, 0.9198]], "relaxed_in": "r²SCAN+rVV10", "starting_structure": "a measured one from the Crystallography Open Database"}, "values": {"band_gap_by_r²SCANh_in_eV": 3.21}, "notes_on_the_results": {"notes": ["Band gap (r²SCANh): 3.21 eV, indirect, from a point near k = (0.09, 0.11, 0.76) to a point near k = (0, 0, 1). At their nearest, the two edges' k-points lie 0.18 Å⁻¹ apart. The least direct gap is 3.23 eV, at a point near k = (0, 0, 1). Spin–orbit coupling, which is left out, may narrow this gap. In our tests on 266 insulators with bismuth, pooled over methods from PBE and r²SCAN to hybrids and G₀W₀, it took 0.45 eV off the gap in the median, and up to 1.7. r²SCAN+rVV10's own gap is 2.72 eV, and its least direct gap is 2.74 eV. Here k is in the reciprocal axes of the conventional cell."]}, "run_times": {"this_calculation": ["r²SCANh single point with band energies (8 atoms, 3×3×3 k-mesh, bands at 6 k-points): 23 s on 16 vCPUs (AMD EPYC)."]}}